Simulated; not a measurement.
{"formula": "YAu3Ga", "space_group": "Pnma", "property": "Mössbauer parameters", "of": {"nucleus": "197Au"}, "method": {"name": "r²SCAN", "program": "dft", "known_error": "Those of linear gold(I) were 11 to 38% too small, and those of square-planar gold(III) up to 1.9 mm/s off, most of all where the measured one is near zero."}, "notes": ["Spin–orbit coupling is left out, which can move the gradients at and beside Au. In our tests it moved some heavy elements' by next to nothing, and Bi's in Bi₂Se₃ by over half.", "Where the asymmetry is near 1, the signs and Vzz's axis say little.", "The line was fitted to shifts from −1.47 to +2.45 mm/s, so one outside that range may be further off."], "values": {"sites": {"Au1": {"isomer_shift_mm_per_s": null, "quadrupole_splitting_mm_per_s": -1.63, "Vzz_1e21_V_per_m2": -14.5, "asymmetry": 0.61, "Vzz_axis": "towards a neighbouring Au"}, "Au2": {"isomer_shift_mm_per_s": null, "quadrupole_splitting_mm_per_s": -1.44, "Vzz_1e21_V_per_m2": -13.2, "asymmetry": 0.39, "Vzz_axis": "towards a neighbouring Au"}, "Au3": {"isomer_shift_mm_per_s": null, "quadrupole_splitting_mm_per_s": 2.09, "Vzz_1e21_V_per_m2": 17.1, "asymmetry": 0.99}}}, "structure": {"cell": {"a": 8.983, "b": 4.74, "c": 9.144}, "sites": [["Y", "4c", 0.2362, 0.25, 0.0022], ["Au", "4c", 0.0734, 0.25, 0.3962], ["Au", "4c", 0.392, 0.25, 0.3447], ["Au", "4c", 0.3957, 0.25, 0.6569], ["Ga", "4c", 0.1114, 0.25, 0.6727]], "relaxed_in": "r²SCAN", "starting_structure": "a calculated one from the Alexandria database"}, "ground_state": {"method": "r²SCAN", "program": "dft", "energy_above_hull_meV_per_atom": 20, "magnetic_order": "none"}, "notes_on_the_results": {"notes": ["The parameters are for atoms at rest. Velocities are for the γ ray of 77.3 keV. The splitting has the sign of eQVzz, for the ground level's tabulated quadrupole moment Q of +547 mb (Stone, IAEA, INDC(NDS)-0833, 2021). A site's number counts its element's sites in the structure's order.", "At Au1 the isomer shift comes out as +3.19 mm/s.", "At Au2 the isomer shift comes out as +3.03 mm/s.", "At Au3 the isomer shift comes out as +3.98 mm/s.", "At Au3 the asymmetry is so near 1 that the quadrupole splitting and Vzz have no sign.", "By Löwdin's projections in the DFT code, Au1's d orbitals hold 9.64 electrons, and dxy + dx²−y² − (dxz + dyz)/2 − dz² is +0.04, with z along the axis of Vzz; Au2's d orbitals hold 9.66 electrons, and dxy + dx²−y² − (dxz + dyz)/2 − dz² is +0.01, with z along the axis of Vzz; Au3's d orbitals hold 9.62 electrons, and dxy + dx²−y² − (dxz + dyz)/2 − dz² is −0.04, with z along the axis of Vzz. These counts move charge from anions to cations, so they compare only between sites with like neighbours, and to about 0.03 electron. A positive imbalance makes Vzz more positive, but uneven p orbitals, which aren't counted, often outweigh it.", "The isomer shift is against a source in Pt, from the density at the nucleus by a straight line that is fitted to the measured shifts of 12 sites. It misses those by nearly a fifth of their range, so the shift isn't given as a value."]}, "run_times": {"this_property": ["r²SCAN single point with electric field gradients (20 atoms, 500 k-points): 96 s on 16 vCPUs (Intel Xeon).", "r²SCAN single point with electric field gradients on a coarser k-mesh as a check (20 atoms, 224 k-points): 1.8 min on 4 vCPUs (Intel Xeon).", "r²SCAN single point (20 atoms, 224 k-points): 59 s on 16 vCPUs (Intel Xeon).", "Together these used 48 vCPU-minutes."]}}